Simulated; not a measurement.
{"formula": "Cs2LiLa(BO3)2", "space_group": "Pbcm", "property": "elastic stiffness", "method": {"name": "r²SCAN, from the stresses under strains of about 1% with the atoms relaxed, at 0 K", "program": "dft", "known_error": "In our tests of r²SCAN on semiconductors and insulators without moments, the bulk modulus was typically 6% from the measured one (167 crystals), and the shear modulus 4%, mostly too high (57)."}, "notes": ["The constants are the independent ones, in Voigt's notation, with x along a and y in the plane of a and b.", "The first three moduli are a polycrystal's, as Hill's means of Reuss's and Voigt's bounds, and they give the sound speeds and the Debye temperature. The hydrostatic bulk modulus is a single crystal's, in the limit of zero pressure. The minimum conductivity is Cahill's estimate of what vibrations alone would carry in the same solid fully disordered, at high temperature, and isn't the crystal's.", "An elastically stable crystal can still have unstable vibrations.", "The remaining notes are on the crystal's structure and ground state.", "The gap in r²SCAN is typically 20 to 30% too narrow, by our tests."], "values": {"bulk_modulus_GPa": 55.4, "shear_modulus_GPa": 25.2, "young_modulus_GPa": 65.8, "poisson_ratio": 0.3, "elastically_stable": true, "elastic_constants_GPa": {"C11": 84.4, "C12": 32.8, "C13": 38.9, "C22": 94.8, "C23": 34.4, "C33": 111, "C44": 18.4, "C55": 25.5, "C66": 23.6}, "density_g_per_cm3": 4.59, "hydrostatic_bulk_modulus_GPa": 55.0, "bulk_modulus_bounds_GPa": [55.0, 55.8], "shear_modulus_bounds_GPa": [24.7, 25.8], "universal_anisotropy_index": 0.23, "bulk_over_shear_modulus": 2.2, "young_moduli_along_x_y_z_GPa": [65.7, 78.1, 88.7], "linear_compressibilities_along_x_y_z_per_TPa": [7.31, 6.4, 4.46], "longitudinal_sound_speed_km_per_s": 4.4, "transverse_sound_speed_km_per_s": 2.34, "mean_sound_speed_km_per_s": 2.62, "debye_temperature_K": 310, "minimum_lattice_thermal_conductivity_W_per_m_K": 0.8}, "structure": {"cell": {"a": 7.301, "b": 10.066, "c": 10.416}, "sites": [["Cs", "8e", 0.2253, 0.0763, 0.0533], ["Li", "4d", 0.055, 0.3373, 0.25], ["La", "4d", 0.3561, 0.7253, 0.25], ["B", "4c", 0.8169, 0.25, 0], ["B", "4d", 0.3434, 0.4289, 0.25], ["O", "4c", 0.626, 0.25, 0], ["O", "4d", 0.191, 0.51, 0.25], ["O", "4d", 0.3194, 0.2924, 0.25], ["O", "4d", 0.484, 0.9839, 0.25], ["O", "8e", 0.094, 0.7115, 0.6101]], "relaxed_in": "r²SCAN", "starting_structure": "a measured one from the Crystallography Open Database"}, "ground_state": {"method": "r²SCAN", "program": "dft", "energy_above_hull_meV_per_atom": 0, "magnetic_order": "none"}, "run_times": {"this_property": ["r²SCAN relaxation in a fixed cell for the elastic constants, 7 runs (48 atoms, 24 k-points): from 21 s (4 steps) to 2.3 min (7 steps) on 16 vCPUs, summing to 6.0 min."]}}